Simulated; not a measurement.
{"formula": "Ag5F7", "space_group": "P-1", "property": "dielectric response", "method": {"name": "PBEsol+U (U = 5 eV on Ag) perturbation theory, at 0 K, in its magnetic order", "program": "dft", "known_error": "In our tests of PBEsol on magnetic insulators, nearly all with a U, the electronic permittivity was typically 17% above the measured one (17 crystals, whose mean errors ran from 5 to 40%), and the static one typically 15% off, mostly too high, and at worst by about 43% (19, many measured at room temperature), but no tested crystal had a moment on a 4d or 5d metal."}, "notes": ["The indices and the reflectance, at normal incidence, hold well below the gap and above the vibrations, and the polarisability is by Clausius and Mossotti's relation. A single permittivity is a mean over directions, and the single index and the reflectance follow from the mean electronic permittivity. The principal indices are listed lowest first, and the birefringence is their spread.", "Tensors have x along a and y in the plane of a and b, and a Born tensor is that of the atom at its site's listed position, with a row for each direction of the field. An element's sites are numbered in the structure's order.", "The listed frequencies are harmonic, at Γ and transverse, with each degenerate set given once, and a negative one is imaginary. Stability away from Γ wasn't calculated.", "The remaining notes are on the crystal's structure and ground state.", "r²SCAN can choose the wrong magnetic order, or give one to a crystal that really has none."], "caution": "Some of these results are doubtful; see the notes after them.", "values": {"static_permittivity": null, "electronic_permittivity": 12.7, "ionic_permittivity": null, "refractive_index": 3.57, "principal_refractive_indices": [1.87, 2.658, 5.251], "birefringence": 3.381, "reflectance_below_the_gap": 0.316, "electronic_polarisability_Å3_per_formula_unit": 32.9, "static_permittivity_tensor": null, "electronic_permittivity_tensor": [[12.9, -10.3, 5.3], [-10.3, 14.9, -5.4], [5.3, -5.4, 10.4]], "born_charges_e": [{"site": "Ag1", "mean": 2.7, "tensor": [[1.75, -1.07, 2.14], [-0.31, 2.83, -2.52], [-0.35, -0.69, 3.52]]}, {"site": "Ag2", "mean": 1.65, "tensor": [[2.13, -0.59, -2.13], [-0.78, 2.19, 2.42], [0.36, 0.11, 0.63]]}, {"site": "Ag3", "mean": 1.35, "tensor": [[1.3, 0.22, 0.5], [0.13, 1.14, -0.52], [0, 0.06, 1.6]]}, {"site": "F1", "mean": 2.51, "tensor": [[2.24, -4.9, 3.07], [-3.63, 4.21, -3.0], [2.01, -2.52, 1.08]]}, {"site": "F2", "mean": -1.49, "tensor": [[-0.96, -1.07, -3.04], [0.2, 0.05, 3.22], [-0.14, -0.64, -3.56]]}, {"site": "F3", "mean": -2.85, "tensor": [[-3.16, 4.28, 2.68], [2.18, -5.63, -2.75], [-1.11, 2.41, 0.25]]}, {"site": "F4", "mean": -1.26, "tensor": [[-1.3, 0.15, -0.61], [0.23, -1.26, 0.38], [0.06, -0.33, -1.22]]}], "infrared_active_frequencies_cm-1": [-363, 37, 44, 75, 85, 112, 119, 128, 142, 154, 168, 194, 202, 229, 298, 345, 384, 386], "permittivity_that_each_adds": null, "other_optical_frequencies_cm-1": [50, 68, 73, 84, 103, 125, 134, 148, 165, 177, 214, 252, 293, 322, 371], "highest_polar_longitudinal_frequency_cm-1": 414}, "structure": {"cell": {"a": 3.348, "b": 5.68, "c": 9.579, "alpha": 104.77, "beta": 92.27, "gamma": 100.23}, "sites": [["Ag", "1a", 0, 0, 0], ["Ag", "2i", 0.14, 0.2248, 0.417], ["Ag", "2i", 0.3426, 0.5983, 0.1935], ["F", "1f", 0.5, 0, 0.5], ["F", "2i", -0.0376, 0.9387, 0.2097], ["F", "2i", 0.209, 0.4997, 0.6362], ["F", "2i", 0.2943, 0.6917, 0.9497]], "relaxed_in": "r²SCAN", "starting_structure": "a calculated one from the Alexandria database"}, "ground_state": {"method": "r²SCAN", "program": "dft", "energy_above_hull_meV_per_atom": 2, "magnetic_order": "antiferromagnetic"}, "notes_on_the_results": {"notes": ["In PBEsol+U (U = 5 eV on Ag), a Born charge on F is over +5 e in one direction, as in very few of our runs. So the electrons may be near an instability, and these values far off.", "In r²SCAN the gap is under 0.3 eV, so the crystal was relaxed again in PBEsol+U, with a U of 5 eV on Ag. These results are for that crystal, and the structure that is given is the one from which it began. The new cell is 0.2% larger, and its gap on the k-mesh is 0.39 eV.", "The least direct gap is only 0.36 eV in PBEsol+U, whose gaps are usually too narrow, so the electronic permittivity and the figures that grow with it may be too large. In our tests r²SCAN's ε∞ was 7% above measurement in GaAs, but 29% in Cu₂O, whose band edge has d states.", "The static permittivity is too unsure to count as a result. A vibration at Γ is imaginary, at 363i cm⁻¹, so in PBEsol+U the crystal would distort, unless zero-point motion or heat holds it. The ions' response holds only at a minimum. Moving the atoms along the vibration at 363i cm⁻¹ would lower the space group to P1. From the electrons and the real vibrations alone, the static permittivity would be principal values of 9.32, 11.3 and 33.4, with a mean of 18.0. That leaves out a polar vibration that came out imaginary or at zero, so a real crystal's value may be far higher for a field along that vibration's dipole.", "The lowest optical vibration's kinetic energy is 98% F, and the highest one's 76% F and 24% Ag.", "By site, the lowest vibration's kinetic energy is 55% F3, 29% F1 and 14% F2.", "With so narrow a gap the electronic permittivity can be far off.", "The structure's symmetry forbids piezoelectricity.", "A separate calculation in HSE06, on the structure that is given, gave a mean electronic permittivity of 7.77. HSE06 was usually the nearer to measurement in our tests on magnets, so this record's electronic permittivity and indices may be too high by more than its known error says. But with so narrow a gap HSE06's can be far off too.", "The remaining notes are on the crystal's structure and ground state.", "Without a U, the gap in r²SCAN of a compound with moments on an open d shell can be several times too narrow."]}, "run_times": {"this_property": ["PBEsol+U single point, 4 runs (24 atoms, spin-polarised): from 9 s (18 k-points, light settings) to 18 s (30 k-points) on 4 vCPUs (Intel Xeon), summing to 52 s.", "PBEsol+U single point, 2 runs (24 atoms, spin-polarised): 29 s (128 k-points) and 35 s (140 k-points) on 16 vCPUs (Intel Xeon).", "PBEsol+U search for the lowest filling of the orbitals, 2 runs (24 atoms, 12 k-points, spin-polarised, light settings): 15 to 43 s each on 4 vCPUs (Intel Xeon).", "PBEsol+U relaxation (24 atoms, 60 k-points, spin-polarised, 7 steps): 32 s on 16 vCPUs (Intel Xeon).", "PBEsol+U single point with band energies, 3 runs (24 atoms, 140 k-points, spin-polarised): from 39 s (bands at 39 k-points) to 76 s (bands at 225 k-points) on 16 vCPUs (Intel Xeon), summing to 2.7 min.", "PBEsol+U DFPT Γ-point phonons, permittivity and Born charges with their ground state (24 atoms, 140 k-points, further k-points of its own for the field's response, spin-polarised): 37 min on 16 vCPUs (Intel Xeon).", "Together these used 11 vCPU-hours."]}}